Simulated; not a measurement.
{"material": "amorphous SiO₂/largely crystalline HfO₂ with an oxide layer of 75% Te and 25% La", "family": "dipole layers between amorphous silica and largely crystalline hafnia", "design": {"dopant": "Te", "codopant": "La", "share": 25}, "added_cations_1e14_per_cm2": {"La": 1.81, "Te": 5.44}, "method": "Learned potentials made this structure. NEP89 quenched the two films, and PET-MAD relaxed them, and then, with every mass set to 25 u, melted the middle of the stack at 5000 K, held it at 3200 K for 4.5 ps, cooled it to 1400 K in 9 ps and then to 100 K, and relaxed it. r²SCAN at 500 eV (PAW, Γ point, dipole correction) then relaxed it for up to 12 steps, towards 0.12 eV/Å. Atoms tagged 0 stayed where the potentials put them, and those tagged 2 moved as one body. The undoped stacks' and crystalline oxides' values were calculated beforehand in the DFT code, with the same PAW files. A threshold shift is the vacuum step of a blank, which is the same stack with a layer of HfO₂, less this stack's.", "check_against_measurements": "This method missed its check: for six elements, differences between mean shifts were 0.32 V off, where 0.25 was allowed and predicting no change gives 0.44. That supports a large change's direction, and not its size. The other quantities are unchecked. No measured shift was compared for Te.", "limits": "There is no silicon channel, gate metal or fixed charge, and the layer was put at the interface by hand. The potentials have no explicit long-range electrostatics. PET-MAD's energies favour large dipoles more than r²SCAN's do, so it probably exaggerates differences between layers. The slab's free faces can set its gap. The melt's height is fixed by an assumed volume for each oxide, which the added thickness mostly repeats.", "note": "This is one small glass. Its step scatters from glass to glass by 0.6 to 1.2 V, depending on the layer, so only the mean of many is a prediction. A state's shares are as the DFT code divides it among the atoms, and another division would give other shares.", "zero_of_the_shifts": "The blank only adds HfO₂ to HfO₂, which should shift nothing, yet its vacuum step lies 0.26 ± 0.05 V from that of the stack with no layer, for an unknown cause. So the zero of these shifts is unsure by about that much, and those from the blank were mostly more negative than the measured ones.", "threshold_shift_of_all_cells_V": {"mean": -0.716, "standard_error": 0.081, "cells": 128, "mean_from_the_stack_with_no_layer": -0.451}, "r2SCAN": {"vacuum_step_hafnia_less_silica_eV": 0.059, "slab_gap_eV": 2.51, "highest_filled_state_shares": {"O": 0.95, "Si": 0.0, "Hf": 0.05, "Te": 0.0, "La": 0.0}, "lowest_empty_state_shares": {"O": 0.43, "Si": 0.02, "Hf": 0.01, "Te": 0.52, "La": 0.01}, "threshold_shift_V": -2.062, "largest_force_left_eV_per_angstrom": 0.049, "dopants": {"La": {"effective_coordination_number": 6.67, "oxygen_bond_angstrom": 2.472, "share_of_its_oxygens_on_Si": 0.13, "share_of_its_oxygens_on_Hf": 0.6}, "Te": {"effective_coordination_number": 3.5, "oxygen_bond_angstrom": 1.94, "share_of_its_oxygens_on_Si": 0.29, "share_of_its_oxygens_on_Hf": 0.29}}, "Si_O_Si_bridges": 45, "oxygens_on_one_Si": 6, "O_O_bonds": 0}, "structure_from_the_learned_potentials": {"cell_angstrom": [10.5, 10.5, 31.0], "elements": "O O Si O Si Si Si O O O O Si O O O O O O O Si O Si O Si O Si Si O O Si O Si O O O O O Si O O Si O Si Si O O Si O O O O Si Si O O O Si O Si O O O O O O O O Si O Si Si O Hf O O Hf O Hf O O Hf O Hf O O O O O Hf Hf O O Hf O O O O Hf O O Hf O O O O O O O Hf Hf O O O O Hf O Hf O Hf Hf O O Hf Hf Hf O O Hf O O Hf O Hf O O O O Hf O Hf O O O O Te La Te O O O O O O Te O Te O O Te La O O O O O O Te", "tags": "01110001101101101001010101101101101111000100010111111011000110001001110122111111122221211221121121211211112212212122222112221121222221112211212111111111111111111111111", "positions_angstrom": [[1.367, 3.552, 9.446], [1.359, 5.13, 11.586], [6.855, 4.929, 9.973], [4.512, 4.16, 12.141], [2.68, 0.043, 7.651], [1.785, 3.06, 7.95], [7.221, 2.867, 6.335], [4.649, 9.503, 13.44], [8.819, 8.91, 11.294], [1.906, 1.447, 7.883], [6.215, 9.823, 11.605], [3.854, 8.248, 12.745], [5.672, 4.278, 9.038], [1.779, 7.481, 16.059], [4.461, 6.767, 12.895], [3.459, 10.0, 8.997], [0.852, 1.405, 14.305], [0.466, 3.497, 7.025], [2.461, 7.602, 8.976], [0.151, 0.022, 13.766], [6.526, 1.433, 5.934], [1.4, 5.937, 15.62], [8.234, 2.994, 7.687], [7.662, 9.984, 10.915], [9.153, 5.465, 6.957], [5.398, 5.516, 12.42], [8.061, 1.289, 13.072], [6.089, 9.77, 7.168], [8.185, 0.916, 11.485], [5.44, 0.207, 12.726], [8.081, 5.749, 9.275], [10.448, 8.912, 11.256], [10.212, 3.102, 11.366], [5.876, 3.805, 6.548], [0.61, 9.459, 14.912], [0.339, 7.476, 11.913], [6.067, 5.927, 10.99], [1.214, 3.603, 11.034], [10.291, 7.312, 8.27], [7.688, 7.738, 7.745], [4.943, 3.433, 7.858], [9.052, 0.309, 13.926], [8.811, 6.591, 8.078], [9.366, 3.856, 6.805], [3.839, 0.305, 6.503], [3.634, 8.492, 11.155], [5.399, 0.698, 6.9], [2.331, 2.711, 11.784], [9.381, 5.289, 12.49], [6.457, 5.253, 13.576], [2.536, 8.28, 13.69], [0.376, 5.984, 12.539], [8.878, 3.804, 11.971], [5.242, 8.067, 8.958], [7.657, 3.86, 10.915], [8.156, 0.886, 18.047], [3.756, 8.474, 9.529], [8.5, 3.417, 5.415], [6.584, 8.789, 8.335], [4.502, 1.414, 12.205], [0.884, 5.888, 14.088], [1.533, 9.385, 7.354], [3.312, 3.668, 7.648], [7.314, 9.8, 9.384], [6.584, 0.924, 13.647], [0.505, 9.265, 9.747], [5.182, 1.82, 8.09], [2.127, 8.838, 15.161], [8.412, 2.846, 13.208], [3.736, 2.808, 12.58], [1.046, 8.33, 8.533], [0.507, 10.076, 12.265], [8.364, 9.648, 24.05], [4.866, 0.584, 25.578], [8.191, 4.989, 15.257], [8.32, 0.275, 20.228], [2.763, 6.659, 19.762], [6.588, 2.794, 21.455], [8.359, 6.863, 21.679], [3.186, 1.299, 19.47], [10.132, 2.726, 21.427], [10.112, 5.516, 23.769], [1.36, 4.397, 24.054], [3.114, 0.26, 23.766], [3.113, 5.507, 23.76], [3.161, 9.388, 20.029], [10.114, 0.265, 23.758], [1.88, 2.246, 16.758], [1.274, 5.411, 20.344], [6.614, 6.983, 25.151], [1.362, 0.582, 25.579], [8.406, 4.173, 21.941], [1.328, 0.099, 20.076], [1.36, 3.024, 25.529], [4.848, 4.066, 21.872], [5.507, 5.345, 17.416], [4.859, 3.026, 25.533], [3.152, 0.778, 17.47], [3.112, 2.982, 23.572], [6.396, 7.237, 15.574], [4.911, 0.102, 20.268], [8.361, 5.836, 25.585], [3.064, 9.886, 15.91], [1.446, 1.589, 21.54], [1.267, 6.833, 21.79], [5.16, 0.028, 17.974], [10.113, 8.239, 23.572], [6.613, 8.237, 23.568], [8.382, 5.395, 20.283], [10.114, 6.986, 25.157], [4.864, 5.834, 25.574], [6.872, 4.076, 19.915], [10.114, 2.989, 23.571], [8.377, 1.662, 21.716], [3.114, 6.981, 25.147], [3.114, 8.233, 23.564], [10.115, 1.732, 25.152], [6.615, 0.264, 23.761], [6.614, 1.73, 25.156], [3.086, 2.756, 21.436], [8.228, 6.281, 17.724], [8.365, 0.582, 25.578], [1.363, 9.647, 24.05], [3.114, 1.73, 25.157], [10.08, 8.041, 21.432], [6.564, 1.361, 20.028], [8.363, 8.278, 25.524], [3.072, 7.937, 21.401], [4.863, 8.275, 25.522], [8.366, 3.024, 25.526], [4.863, 4.393, 24.054], [6.614, 5.512, 23.762], [8.364, 4.399, 24.056], [4.836, 6.928, 21.466], [2.751, 4.0, 19.89], [10.075, 4.154, 19.933], [1.366, 8.276, 25.523], [4.865, 9.647, 24.05], [10.109, 1.314, 19.911], [6.576, 7.996, 21.428], [1.366, 5.835, 25.58], [8.421, 9.426, 21.878], [6.608, 2.985, 23.575], [3.522, 2.873, 14.199], [0.255, 1.636, 16.166], [10.041, 8.145, 17.626], [4.321, 3.974, 15.623], [4.358, 2.559, 16.814], [10.127, 3.345, 15.654], [1.307, 4.125, 21.962], [1.257, 9.38, 21.806], [10.138, 6.679, 19.723], [0.216, 5.667, 16.782], [9.074, 4.584, 16.847], [1.411, 10.354, 18.001], [6.852, 0.064, 17.016], [2.631, 4.93, 15.93], [6.626, 9.389, 19.991], [7.821, 6.77, 14.393], [4.727, 5.254, 19.758], [4.729, 1.583, 21.634], [4.917, 9.397, 21.938], [7.707, 8.909, 17.42], [10.018, 9.297, 19.771], [6.793, 6.717, 19.7], [9.188, 7.553, 15.446], [6.365, 7.056, 17.58]]}, "structure_after_r2SCAN": {"cell_angstrom": [10.5, 10.5, 31.0], "elements": "O O Si O Si Si Si O O O O Si O O O O O O O Si O Si O Si O Si Si O O Si O Si O O O O O Si O O Si O Si Si O O Si O O O O Si Si O O O Si O Si O O O O O O O O Si O Si Si O Hf O O Hf O Hf O O Hf O Hf O O O O O Hf Hf O O Hf O O O O Hf O O Hf O O O O O O O Hf Hf O O O O Hf O Hf O Hf Hf O O Hf Hf Hf O O Hf O O Hf O Hf O O O O Hf O Hf O O O O Te La Te O O O O O O Te O Te O O Te La O O O O O O Te", "tags": "01110001101101101001010101101101101111000100010111111011000110001001110122111111122221211221121121211211112212212122222112221121222221112211212111111111111111111111111", "positions_angstrom": [[1.367, 3.552, 9.446], [1.354, 5.064, 11.622], [6.849, 4.93, 9.97], [4.454, 4.096, 12.043], [2.68, 0.043, 7.651], [1.785, 3.06, 7.95], [7.221, 2.867, 6.335], [4.624, 9.446, 13.436], [8.806, 8.873, 11.267], [1.906, 1.447, 7.883], [6.217, 9.749, 11.628], [3.809, 8.206, 12.736], [5.672, 4.278, 9.038], [1.695, 7.471, 16.03], [4.376, 6.705, 12.833], [3.459, 10.0, 8.997], [0.705, 1.36, 14.316], [0.466, 3.497, 7.025], [2.461, 7.602, 8.976], [0.049, -0.019, 13.748], [6.526, 1.433, 5.934], [1.284, 5.939, 15.604], [8.234, 2.994, 7.687], [7.647, 9.95, 10.921], [9.153, 5.465, 6.957], [5.315, 5.459, 12.344], [7.996, 1.27, 13.038], [6.089, 9.77, 7.168], [8.136, 0.9, 11.452], [5.393, 0.156, 12.702], [8.081, 5.749, 9.275], [10.435, 8.889, 11.244], [10.178, 3.064, 11.332], [5.876, 3.805, 6.548], [0.483, 9.367, 14.838], [0.338, 7.433, 11.834], [6.019, 5.926, 10.943], [1.192, 3.553, 11.038], [10.291, 7.312, 8.27], [7.688, 7.738, 7.745], [4.943, 3.433, 7.858], [8.944, 0.243, 13.873], [8.811, 6.591, 8.078], [9.366, 3.856, 6.805], [3.839, 0.305, 6.503], [3.625, 8.502, 11.145], [5.399, 0.698, 6.9], [2.289, 2.619, 11.743], [9.351, 5.271, 12.406], [6.403, 5.189, 13.462], [2.476, 8.246, 13.649], [0.343, 5.958, 12.507], [8.852, 3.774, 11.944], [5.242, 8.067, 8.958], [7.63, 3.836, 10.886], [7.783, 0.935, 17.819], [3.756, 8.474, 9.529], [8.5, 3.417, 5.415], [6.584, 8.789, 8.335], [4.458, 1.343, 12.138], [0.769, 5.922, 14.069], [1.533, 9.385, 7.354], [3.312, 3.668, 7.648], [7.314, 9.8, 9.384], [6.512, 0.932, 13.607], [0.505, 9.265, 9.747], [5.182, 1.82, 8.09], [2.012, 8.806, 15.109], [8.375, 2.82, 13.176], [3.695, 2.742, 12.542], [1.046, 8.33, 8.533], [0.456, 10.062, 12.247], [7.941, 9.769, 23.816], [4.443, 0.705, 25.344], [8.187, 5.057, 15.081], [7.928, 0.4, 20.019], [2.338, 6.798, 19.525], [6.179, 2.915, 21.228], [7.94, 6.982, 21.424], [2.837, 1.423, 19.281], [9.719, 2.866, 21.192], [9.688, 5.637, 23.535], [0.937, 4.518, 23.82], [2.691, 0.381, 23.532], [2.689, 5.629, 23.526], [2.752, 9.517, 19.769], [9.691, 0.386, 23.524], [1.674, 2.343, 16.637], [0.869, 5.54, 20.122], [6.191, 7.105, 24.917], [0.939, 0.703, 25.345], [8.011, 4.294, 21.691], [0.922, 0.24, 19.872], [0.936, 3.145, 25.294], [4.419, 4.185, 21.618], [5.189, 5.334, 17.209], [4.436, 3.147, 25.298], [2.906, 0.864, 17.329], [2.689, 3.103, 23.338], [6.205, 7.17, 15.361], [4.532, 0.22, 20.082], [7.938, 5.957, 25.351], [2.907, 9.903, 15.824], [1.038, 1.71, 21.307], [0.861, 6.954, 21.572], [4.838, 0.062, 17.815], [9.69, 8.36, 23.338], [6.19, 8.358, 23.334], [7.964, 5.513, 20.03], [9.691, 7.107, 24.923], [4.44, 5.956, 25.34], [6.448, 4.208, 19.701], [9.691, 3.11, 23.337], [7.979, 1.785, 21.488], [2.691, 7.102, 24.913], [2.69, 8.354, 23.329], [9.692, 1.853, 24.918], [6.192, 0.386, 23.527], [6.191, 1.851, 24.922], [2.691, 2.872, 21.22], [7.892, 6.262, 17.566], [7.941, 0.704, 25.344], [0.94, 9.768, 23.816], [2.69, 1.852, 24.922], [9.672, 8.164, 21.216], [6.172, 1.483, 19.804], [7.94, 8.399, 25.29], [2.656, 8.07, 21.164], [4.439, 8.397, 25.288], [7.942, 3.145, 25.292], [4.44, 4.514, 23.819], [6.191, 5.633, 23.528], [7.94, 4.52, 23.822], [4.425, 7.044, 21.213], [2.333, 4.116, 19.666], [9.663, 4.292, 19.658], [0.942, 8.397, 25.289], [4.442, 9.768, 23.816], [9.71, 1.469, 19.661], [6.164, 8.106, 21.212], [0.942, 5.956, 25.346], [8.031, 9.546, 21.647], [6.185, 3.107, 23.341], [3.483, 2.824, 14.142], [0.056, 1.648, 16.147], [9.759, 8.218, 17.468], [4.222, 4.015, 15.575], [4.193, 2.596, 16.75], [9.984, 3.38, 15.59], [0.877, 4.244, 21.72], [0.857, 9.507, 21.566], [9.749, 6.827, 19.504], [0.056, 5.701, 16.724], [8.925, 4.605, 16.723], [1.04, 10.519, 17.74], [6.5, 0.063, 16.833], [2.512, 4.929, 15.87], [6.243, 9.506, 19.799], [7.678, 6.768, 14.248], [4.292, 5.379, 19.544], [4.339, 1.696, 21.442], [4.482, 9.493, 21.705], [7.353, 8.931, 17.285], [9.647, 9.446, 19.55], [6.378, 6.843, 19.426], [8.958, 7.623, 15.342], [6.06, 7.074, 17.368]]}, "run_times": ["melt and quench of 2 cells with the learned potential PET-MAD, 64 runs (167 atoms): 2,096 to 5,328 s each on 4 vCPUs (AMD EPYC, Intel Xeon).", "r²SCAN relaxation, 128 runs (167 atoms): 142 to 1,165 s each on 16 vCPUs (AMD EPYC, Intel Xeon).", "HSE06 single point, 4 runs (167 atoms): 651 to 1,505 s each on 16 vCPUs (AMD EPYC, Intel Xeon)."]}